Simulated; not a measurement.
{"material": "amorphous SiO₂/largely crystalline HfO₂ with an oxide layer of 75% Ga and 25% W", "family": "dipole layers between amorphous silica and largely crystalline hafnia", "design": {"dopant": "W", "codopant": "Ga", "share": 75}, "added_cations_1e14_per_cm2": {"Ga": 5.44, "W": 1.81}, "method": "Learned potentials made this structure. NEP89 quenched the two films, and PET-MAD relaxed them, and then, with every mass set to 25 u, melted the middle of the stack at 5000 K, held it at 3200 K for 4.5 ps, cooled it to 1400 K in 9 ps and then to 100 K, and relaxed it. r²SCAN at 500 eV (PAW, Γ point, dipole correction) then relaxed it for up to 12 steps, towards 0.12 eV/Å. Atoms tagged 0 stayed where the potentials put them, and those tagged 2 moved as one body. The undoped stacks' and crystalline oxides' values were calculated beforehand in the DFT code, with the same PAW files. A threshold shift is the vacuum step of a blank, which is the same stack with a layer of HfO₂, less this stack's.", "check_against_measurements": "This method missed its check: for six elements, differences between mean shifts were 0.32 V off, where 0.25 was allowed and predicting no change gives 0.44. That supports a large change's direction, and not its size. The other quantities are unchecked. No measured shift was compared for Ga. No measured shift was compared for W.", "limits": "There is no silicon channel, gate metal or fixed charge, and the layer was put at the interface by hand. The potentials have no explicit long-range electrostatics. PET-MAD's energies favour large dipoles more than r²SCAN's do, so it probably exaggerates differences between layers. The slab's free faces can set its gap. The melt's height is fixed by an assumed volume for each oxide, which the added thickness mostly repeats.", "note": "This is one small glass. Its step scatters from glass to glass by 0.6 to 1.2 V, depending on the layer, so only the mean of many is a prediction. A state's shares are as the DFT code divides it among the atoms, and another division would give other shares.", "zero_of_the_shifts": "The blank only adds HfO₂ to HfO₂, which should shift nothing, yet its vacuum step lies 0.26 ± 0.05 V from that of the stack with no layer, for an unknown cause. So the zero of these shifts is unsure by about that much, and those from the blank were mostly more negative than the measured ones.", "threshold_shift_of_all_cells_V": {"mean": 0.185, "standard_error": 0.071, "cells": 127, "mean_from_the_stack_with_no_layer": 0.453}, "r2SCAN": {"vacuum_step_hafnia_less_silica_eV": -2.387, "slab_gap_eV": 3.673, "highest_filled_state_shares": {"Si": 0.0, "O": 0.95, "Hf": 0.03, "Ga": 0.01, "W": 0.01}, "lowest_empty_state_shares": {"Si": 0.0, "O": 0.41, "Hf": 0.04, "Ga": 0.03, "W": 0.52}, "threshold_shift_V": 0.782, "largest_force_left_eV_per_angstrom": 0.092, "dopants": {"Ga": {"effective_coordination_number": 4.17, "oxygen_bond_angstrom": 1.863, "share_of_its_oxygens_on_Si": 0.3, "share_of_its_oxygens_on_Hf": 0.5}, "W": {"effective_coordination_number": 4.41, "oxygen_bond_angstrom": 1.822, "share_of_its_oxygens_on_Si": 0.11, "share_of_its_oxygens_on_Hf": 0.33}}, "Si_O_Si_bridges": 44, "oxygens_on_one_Si": 8, "O_O_bonds": 0}, "structure_from_the_learned_potentials": {"cell_angstrom": [10.5, 10.5, 29.0], "elements": "Si Si O O Si O O Si O Si Si Si O O O O Si Si O O O O Si O O O O O Si O Si O O O O O Si O Si O Si O O O O O O O O O Si O Si Si Si Si O Si O O O O O Si Si O O O O O O Si O Hf O Hf O O O O O O O O O Hf O Hf Hf O O O O O O Hf Hf O Hf Hf O O O O O O Hf Hf O Hf Hf Hf O O Hf O Hf O O Hf O Hf O O Hf Hf O Hf O O O O O O Hf O O O O Hf O Hf O O O O Ga O O Ga Ga W O Ga O O O O O O Ga W O O O Ga O", "tags": "01100001000110100010110101011010010101101011100000010111000111101101010122212111112121121221121211112112222111212221222222221211222111221122111111111111111111111111111", "positions_angstrom": [[4.136, 7.156, 6.318], [6.896, 8.656, 12.6], [5.405, 2.849, 10.342], [8.192, 3.64, 8.636], [0.783, 10.255, 5.97], [3.46, 0.611, 9.002], [5.888, 6.121, 8.537], [3.966, 6.442, 11.648], [10.328, 5.417, 7.915], [1.398, 2.364, 6.463], [1.23, 7.497, 5.889], [4.184, 10.234, 12.872], [7.56, 7.66, 11.439], [1.045, 3.868, 6.04], [2.81, 2.75, 10.268], [9.166, 0.664, 8.835], [3.33, 0.616, 7.395], [4.938, 7.411, 8.933], [3.1, 9.368, 13.703], [4.761, 0.127, 6.855], [7.662, 3.792, 11.276], [5.458, 9.376, 12.267], [5.347, 4.935, 7.514], [3.389, 0.482, 11.648], [4.253, 4.158, 8.424], [4.435, 5.165, 15.301], [7.31, 9.97, 7.071], [1.165, 6.307, 9.975], [8.971, 7.124, 10.775], [4.71, 5.647, 6.199], [8.755, 3.976, 10.112], [0.608, 2.029, 7.844], [0.932, 1.259, 5.334], [1.081, 0.825, 10.162], [3.703, 7.352, 7.877], [3.873, 4.972, 10.968], [5.804, 9.42, 7.139], [5.584, 3.342, 12.885], [5.85, 1.142, 15.135], [8.168, 1.87, 6.689], [10.442, 1.61, 9.287], [9.794, 10.191, 6.566], [8.069, 9.762, 12.774], [7.118, 1.409, 11.77], [2.469, 6.935, 12.122], [0.265, 6.257, 5.446], [1.03, 7.616, 7.518], [5.348, 8.243, 6.071], [2.071, 10.156, 6.988], [5.714, 8.797, 8.643], [7.937, 3.423, 7.063], [9.986, 2.899, 10.185], [8.584, 0.428, 7.313], [2.685, 1.131, 10.327], [4.077, 3.717, 9.986], [1.008, 6.405, 11.625], [6.418, 3.913, 6.886], [10.377, 4.962, 6.352], [2.784, 7.264, 5.461], [4.447, 7.424, 10.447], [10.202, 7.392, 11.825], [5.598, 2.62, 15.807], [9.049, 5.535, 10.407], [0.256, 6.779, 8.683], [6.404, 2.86, 11.606], [6.729, 8.105, 14.154], [2.973, 2.084, 6.765], [9.506, 7.68, 9.304], [0.846, 8.879, 5.119], [4.734, 1.969, 18.316], [8.918, 4.305, 6.108], [8.023, 0.873, 12.99], [3.584, 0.263, 23.817], [10.204, 7.26, 22.354], [6.07, 2.011, 22.054], [8.72, 5.46, 19.731], [6.068, 5.51, 22.061], [4.671, 7.212, 20.203], [10.306, 5.641, 18.334], [10.277, 8.966, 18.346], [7.253, 1.289, 14.36], [8.668, 9.814, 15.714], [0.819, 9.009, 22.061], [9.494, 4.685, 15.203], [0.817, 5.511, 22.067], [10.151, 10.411, 14.732], [2.477, 5.028, 17.871], [2.291, 2.011, 23.446], [6.019, 0.27, 18.486], [8.833, 3.76, 23.822], [8.794, 2.016, 21.858], [9.91, 7.266, 20.278], [7.303, 9.084, 18.096], [3.546, 2.018, 21.862], [7.742, 4.939, 17.643], [10.204, 3.761, 22.351], [3.306, 1.952, 19.721], [9.979, 3.785, 20.188], [0.862, 3.764, 18.542], [8.595, 1.986, 19.734], [6.069, 9.01, 22.058], [9.926, 0.305, 20.11], [7.236, 1.952, 18.181], [3.545, 9.009, 21.865], [3.582, 3.76, 23.82], [8.791, 5.51, 21.865], [2.29, 5.509, 23.45], [3.401, 8.984, 19.795], [1.601, 3.842, 15.452], [8.68, 9.061, 19.695], [2.29, 9.009, 23.449], [0.657, 0.464, 18.123], [8.833, 0.263, 23.812], [8.831, 7.26, 23.824], [7.539, 9.009, 23.446], [2.178, 3.82, 20.057], [10.207, 0.261, 22.345], [6.392, 3.759, 23.871], [3.541, 5.51, 21.864], [7.541, 2.011, 23.442], [3.581, 7.26, 23.819], [4.957, 0.261, 22.347], [6.394, 0.262, 23.872], [1.141, 3.759, 23.878], [3.485, 5.449, 19.651], [7.539, 5.509, 23.449], [7.495, 7.104, 19.66], [6.022, 3.588, 18.483], [1.144, 0.262, 23.872], [1.141, 7.263, 23.881], [6.391, 7.261, 23.874], [0.632, 0.677, 16.195], [4.674, 0.257, 20.212], [1.982, 2.101, 18.195], [4.953, 3.76, 22.346], [8.793, 9.007, 21.863], [1.722, 6.472, 15.201], [7.419, 0.22, 19.992], [0.819, 2.012, 22.058], [4.954, 7.258, 22.348], [2.189, 0.026, 19.501], [5.946, 7.374, 18.426], [9.978, 2.158, 18.258], [4.709, 3.723, 20.14], [0.684, 5.102, 12.556], [9.563, 1.212, 13.301], [5.54, 3.931, 14.538], [6.466, 7.177, 16.467], [4.985, 6.482, 12.864], [7.182, 8.893, 15.967], [5.39, 6.786, 14.643], [2.319, 8.293, 15.098], [2.064, 8.969, 16.686], [0.54, 7.324, 18.752], [4.73, 9.011, 18.31], [0.704, 8.797, 14.29], [6.897, 5.321, 14.713], [5.976, 10.477, 16.29], [2.244, 7.296, 19.408], [4.74, 0.774, 14.005], [2.79, 5.066, 16.053], [8.202, 5.641, 15.986], [7.418, 3.826, 19.925], [8.998, 7.16, 16.075], [4.044, 7.761, 15.433], [0.677, 4.907, 14.333], [5.102, 5.477, 18.308]]}, "structure_after_r2SCAN": {"cell_angstrom": [10.5, 10.5, 29.0], "elements": "Si Si O O Si O O Si O Si Si Si O O O O Si Si O O O O Si O O O O O Si O Si O O O O O Si O Si O Si O O O O O O O O O Si O Si Si Si Si O Si O O O O O Si Si O O O O O O Si O Hf O Hf O O O O O O O O O Hf O Hf Hf O O O O O O Hf Hf O Hf Hf O O O O O O Hf Hf O Hf Hf Hf O O Hf O Hf O O Hf O Hf O O Hf Hf O Hf O O O O O O Hf O O O O Hf O Hf O O O O Ga O O Ga Ga W O Ga O O O O O O Ga W O O O Ga O", "tags": "01100001000110100010110101011010010101101011100000010111000111101101010122212111112121121221121211112112222111212221222222221211222111221122111111111111111111111111111", "positions_angstrom": [[4.136, 7.156, 6.318], [6.917, 8.478, 12.405], [5.471, 2.72, 10.121], [8.192, 3.64, 8.636], [0.783, 10.255, 5.97], [3.46, 0.611, 9.002], [5.888, 6.121, 8.537], [3.989, 6.345, 11.565], [10.328, 5.417, 7.915], [1.398, 2.364, 6.463], [1.23, 7.497, 5.889], [4.249, 10.098, 12.788], [7.514, 7.473, 11.251], [1.045, 3.868, 6.04], [2.852, 2.69, 10.323], [9.166, 0.664, 8.835], [3.33, 0.616, 7.395], [4.938, 7.411, 8.933], [3.226, 9.155, 13.613], [4.761, 0.127, 6.855], [7.672, 3.684, 11.249], [5.521, 9.284, 12.145], [5.347, 4.935, 7.514], [3.386, 0.373, 11.637], [4.253, 4.158, 8.424], [4.625, 4.782, 14.931], [7.31, 9.97, 7.071], [1.222, 6.34, 9.932], [8.983, 7.02, 10.719], [4.71, 5.647, 6.199], [8.785, 3.902, 10.101], [0.608, 2.029, 7.844], [0.932, 1.259, 5.334], [1.091, 0.77, 10.153], [3.703, 7.352, 7.877], [3.946, 4.87, 10.932], [5.804, 9.42, 7.139], [5.546, 2.908, 12.649], [6.102, 0.813, 14.925], [8.168, 1.87, 6.689], [10.463, 1.571, 9.274], [9.794, 10.191, 6.566], [8.148, 9.536, 12.509], [7.264, 1.212, 11.435], [2.504, 6.783, 12.144], [0.265, 6.257, 5.446], [1.03, 7.616, 7.518], [5.348, 8.243, 6.071], [2.071, 10.156, 6.988], [5.714, 8.797, 8.643], [7.937, 3.423, 7.063], [10.022, 2.851, 10.184], [8.584, 0.428, 7.313], [2.688, 1.076, 10.332], [4.121, 3.62, 9.941], [1.03, 6.332, 11.561], [6.418, 3.913, 6.886], [10.377, 4.962, 6.352], [2.784, 7.264, 5.461], [4.362, 7.409, 10.411], [10.199, 7.292, 11.792], [5.949, 2.317, 15.657], [9.108, 5.442, 10.396], [0.256, 6.779, 8.683], [6.469, 2.63, 11.377], [6.862, 7.854, 13.918], [2.973, 2.084, 6.765], [9.494, 7.639, 9.288], [0.846, 8.879, 5.119], [4.989, 1.266, 17.828], [8.918, 4.305, 6.108], [8.171, 0.655, 12.647], [3.842, -0.43, 23.286], [10.462, 6.568, 21.822], [6.328, 1.318, 21.522], [8.972, 4.776, 19.193], [6.326, 4.817, 21.529], [4.913, 6.537, 19.696], [10.551, 4.949, 17.781], [10.526, 8.277, 17.814], [7.414, 1.073, 14.03], [8.958, 9.468, 15.353], [1.077, 8.316, 21.53], [9.673, 4.148, 14.807], [1.074, 4.819, 21.535], [10.348, 10.001, 14.207], [2.724, 4.362, 17.425], [2.549, 1.319, 22.914], [6.277, -0.39, 18.065], [9.09, 3.067, 23.29], [9.051, 1.323, 21.326], [10.199, 6.577, 19.749], [7.585, 8.437, 17.592], [3.804, 1.325, 21.33], [7.958, 4.418, 17.151], [10.462, 3.068, 21.819], [3.543, 1.272, 19.199], [10.242, 3.105, 19.656], [1.124, 3.062, 18.011], [8.883, 1.315, 19.2], [6.327, 8.317, 21.527], [10.206, -0.384, 19.586], [7.501, 1.268, 17.71], [3.802, 8.316, 21.333], [3.84, 3.067, 23.288], [9.048, 4.817, 21.334], [2.548, 4.817, 22.919], [3.622, 8.319, 19.257], [1.842, 3.388, 14.995], [8.976, 8.397, 19.183], [2.548, 8.316, 22.917], [0.978, -0.232, 17.496], [9.091, -0.43, 23.28], [9.089, 6.568, 23.292], [7.797, 8.316, 22.915], [2.426, 3.107, 19.546], [10.465, -0.432, 21.813], [6.649, 3.066, 23.34], [3.799, 4.817, 21.332], [7.799, 1.319, 22.91], [3.839, 6.567, 23.287], [5.215, -0.432, 21.816], [6.652, -0.43, 23.34], [1.399, 3.066, 23.346], [3.75, 4.754, 19.15], [7.797, 4.816, 22.917], [7.771, 6.455, 19.184], [6.266, 2.905, 17.905], [1.402, -0.431, 23.34], [1.399, 6.57, 23.35], [6.649, 6.568, 23.342], [0.928, 0.237, 15.585], [4.92, -0.432, 19.72], [2.266, 1.423, 17.636], [5.211, 3.067, 21.815], [9.051, 8.314, 21.332], [1.87, 6.086, 15.025], [7.702, -0.463, 19.524], [1.077, 1.32, 21.527], [5.212, 6.566, 21.816], [2.441, -0.61, 19.018], [6.203, 6.694, 17.987], [10.253, 1.463, 17.722], [4.968, 3.042, 19.609], [0.713, 4.931, 12.308], [9.728, 0.937, 12.89], [5.746, 3.538, 14.265], [6.68, 6.599, 16.022], [5.123, 6.405, 12.662], [7.548, 8.414, 15.623], [5.573, 6.435, 14.414], [2.48, 7.935, 14.872], [2.258, 8.652, 16.479], [0.79, 6.627, 18.202], [5.017, 8.342, 17.835], [0.871, 8.292, 14.03], [7.117, 4.868, 14.216], [6.27, 10.037, 15.918], [2.496, 6.631, 18.864], [4.832, 0.596, 13.942], [2.978, 4.646, 15.64], [8.389, 5.161, 15.512], [7.695, 3.167, 19.355], [9.17, 6.702, 15.575], [4.169, 7.349, 15.194], [0.837, 4.487, 14.013], [5.352, 4.819, 17.812]]}, "run_times": ["melt and quench of 2 cells with the learned potential PET-MAD, 64 runs (167 atoms): 2,090 to 6,713 s each on 4 vCPUs (AMD EPYC, Intel Xeon).", "r²SCAN relaxation, 127 runs (167 atoms): 114 to 1,337 s each on 16 vCPUs (AMD EPYC, Intel Xeon).", "HSE06 single point, 4 runs (167 atoms): 432 to 1,443 s each on 16 vCPUs (AMD EPYC, Intel Xeon)."]}